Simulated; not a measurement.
{"formula": "NbRhSb", "space_group": "F-43m", "property": "electron–phonon coupling and superconductivity", "method": {"name": "An attempt at harmonic phonons and their coupling to the electrons by linear response in r²SCAN, without spin–orbit coupling", "program": "dft", "known_error": "In our tests, several metals that have been made had an imaginary phonon in PBEsol, and of the 48 that didn't, three had one in r²SCAN."}, "notes": ["The run wasn't on the structure given, but on the one to which it relaxes again in r²SCAN without moments.", "The remaining notes are on the crystal's structure and ground state.", "r²SCAN can give a metal moments that are too large, or that the real one lacks, and can choose the wrong order."], "caution": "The crystal's structure or ground state is in some doubt; see the notes after the results.", "structure": {"cell": {"a": 6.191}, "sites": [["Nb", "4a", 0, 0, 0], ["Rh", "4c", 0.25, 0.25, 0.25], ["Sb", "4b", 0.5, 0.5, 0.5]], "relaxed_in": "r²SCAN", "starting_structure": "a calculated one from the Materials Project"}, "values": {"electron_phonon_coupling_lambda": null, "superconducting_temperature_K": null}, "ground_state": {"method": "r²SCAN", "program": "dft", "energy_above_hull_meV_per_atom": 160, "magnetic_order": "ferromagnetic"}, "notes_on_the_results": {"notes": ["No value is given. The ground state has moments, which a run in PBEsol didn't keep, and this calculation is of the crystal without them.", "In r²SCAN it has an imaginary harmonic phonon, of 1.5i meV at q = (0.67, 0.67, 0) in the reciprocal axes of the cell that is given, which is small enough to be an error of the meshes or the functional. In that phonon, Rh has 66% of the atoms' mean square displacement and Sb 33%. Of the mean square motion between Rh and its nearest neighbours (Sb and Nb), 15% is along the bonds and the rest across them. There were 2 runs, in which the phonons' mesh, the k-points and the Fermi surface's mesh stood for supercells of the following widths. At 13, 39 and 96 Å, a calculated phonon was imaginary, at 1.4i meV. At 13, 52 and 96 Å, a calculated phonon was imaginary, at 1.5i meV.", "The remaining notes are on the crystal's structure and ground state.", "Learned potentials relaxed some other structures of this formula and put them higher, and DFT didn't calculate them, so one may still be lower."]}, "run_times": {"this_property": ["r²SCAN single point (3 atoms, 6×6×6 k-mesh): 4 s on 4 vCPUs (AMD EPYC).", "r²SCAN relaxation, 2 runs (3 atoms): 8 s (9×9×9 k-mesh, 4 steps) and 10 s (15×15×15 k-mesh, 2 steps) on 4 vCPUs (AMD EPYC).", "r²SCAN DFPT electron–phonon coupling with its ground state, Boltzmann resistivity and Eliashberg equations, completed despite an imaginary phonon, 2 runs (3 atoms, 3×3×3 q-mesh, 22×22×22 fine k- and q-mesh): 4.2 min (9×9×9 k-mesh) and 4.8 min (12×12×12 k-mesh) on 16 vCPUs (AMD EPYC).", "Together these used 2.4 vCPU-hours."]}}